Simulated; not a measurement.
{"formula": "Na2Ge3P3", "space_group": "C2/m", "property": "point defect", "of": {"defect": "Se on P's site", "site": ["P", "4i", 0.2522, 0, 0.804]}, "method": {"name": "r²SCAN supercell at one k-point, searched from several starting structures in PBEsol, corrected for its size, and set against HSE06's band edges", "program": "VASP 6.6.1, with our DFT code for the band edges and the permittivity, and pydefect 0.10.1 for the correction"}, "notes": ["Charges from +1 to −1 were calculated, in a supercell of 48 atoms whose images lie 10.3 Å apart. There, at one mean-value k-point, away from Γ, VASP relaxed twelve defect structures with PBEsol, and then, with r²SCAN, the best at each charge that the defect held. A relaxation stops, often at its first step in the second functional, once it is predicted to gain under 4 meV more in the first or 8 meV in the second, and that gain is counted. One that runs out of steps may have up to 50 meV left. The size correction (after Kumagai and Oba) uses a static permittivity of 11.3 to 13.0 by axis. Of three sites it is on the one that is lowest at a charge of +1, by 0.39 and 0.63 eV in PBEsol. Its other charges were started only there, and on another site its levels may differ.", "Only the nearest neighbours are listed, so longer bonds may be left out.", "The remaining notes are on the crystal's structure and ground state.", "The gap in r²SCAN is typically 20 to 30% too narrow, by our tests."], "caution": "Some of these results are doubtful; see the notes after them.", "values": {"host_band_gap_eV": 1.73, "stable_charges": [1, 0], "further_charges_may_be_stable": true, "transition_levels": [{"charges": "+1/0", "above_valence_band_eV": null, "below_conduction_band_eV": null}], "formation_energy_with_fermi_level_at_valence_band_top_eV": {"+1": 0.27, "0": null}, "formation_energy_with_fermi_level_in_mid_gap_eV": 1.13, "growth_for_these_energies": {"favours_the_defect": "most", "chemical_potentials_from_elements_at_0_K_eV": {"Se": -1.72, "P": -0.17}, "in_equilibrium_with": ["elemental Ge", "solid NaGe₃P₃ from the Materials Project", "solid Na₂Se from the Materials Project"]}}, "structure": {"cell": {"a": 17.614, "b": 3.615, "c": 11.374, "beta": 93.06}, "sites": [["Na", "4i", 0.1531, 0, 0.0345], ["Na", "4i", 0.1674, 0, 0.3608], ["Ge", "4i", 0.01, 0, 0.207], ["Ge", "4i", 0.0433, 0, 0.5885], ["Ge", "4i", 0.3273, 0, 0.2376], ["P", "4i", 0.2522, 0, 0.804], ["P", "4i", 0.373, 0, 0.4373], ["P", "4i", 0.4356, 0, 0.1288]], "relaxed_in": "r²SCAN", "starting_structure": "a calculated one from the Open Quantum Materials Database"}, "ground_state": {"method": "r²SCAN", "program": "our DFT code", "energy_above_hull_meV_per_atom": 0, "magnetic_order": "none"}, "notes_on_the_results": {"notes": ["Aligned by the mean electrostatic potential, HSE06's valence-band top lies 0.19 eV below r²SCAN's, and its conduction-band bottom 0.15 eV above r²SCAN's, whose gap is 1.39 eV with the supercell's settings. Unless it is said below, a deep level stays put while those edges move, so its depth changes by that edge's shift.", "The level (+1/0) isn't settled: at a charge of 0, the search for a trapped electron found only one that has at most a quarter of its orbital on any one atom, and whose depth this method can't give. Such a carrier can still be a small polaron that one atom shares with its neighbours. By r²SCAN or r²SCAN+rVV10, with the self-interaction taken out, most that we examined had over two thirds of their orbital on seven atoms. It isn't known whether the defect can turn negative.", "At a charge of +1, it has 2 Ge at 2.48 Å, where P had 2 Ge at 2.32 Å.", "At a charge of −1 the extra electrons spread widely from each of the search's usual starting structures that settled in PBEsol, whose conduction band lies too low. So three distorted starting structures were relaxed again at a k-point where that band lies 0.10 eV higher. The lowest structure that kept those electrons localised wasn't the best at that charge back at the usual k-point. A DX centre isn't ruled out.", "These further numbers aren't settled. A state at a charge of 0 isn't counted, since a carrier might trap itself more deeply. A state at a charge of −1 isn't counted, since a carrier is too loosely held for this method to be trusted on its energy. If they are counted, then by r²SCAN's own states, at +1, 0 and −1, (+1/0) lies 0.21 eV below the conduction-band bottom, and (0/−1) lies 0.03 eV below the conduction-band bottom. A carrier in a wide orbital is counted from its band edge there, and moves with it from r²SCAN to HSE06. The energy of an electron in a wide orbital depends on the cell. At its one k-point, the perfect crystal's lowest empty level lies 0.12 eV above the conduction-band bottom. At a charge of 0 the search for a trapped electron found one that is bound by 0.35 eV, but only 21% of it lies on its leading atom. The distortion that traps the electron costs 0.48 eV, so that its light would peak at 0.89 eV.", "These numbers aren't settled, and are only for information. With the Fermi level at the valence-band top, the formation energy came out at 1.95 eV or less at a charge of 0. A bound isn't a run's energy, but that of the next charge with a weakly bound carrier added."], "on_the_method": {"known_error": "Twenty donors' levels were 0.15 eV from measured ones on average, but the seven deeper than 0.1 eV were 0.4 off and the worst 1.4; formation energies were 0.5 eV off for Schottky and Frenkel pairs, nearly all in halides, and a like calculation of neutral oxygen vacancies was 0.8 eV off."}}, "run_times": {"this_property": ["Our DFT code, r²SCAN single point (16 atoms, 48 k-points): 19 s on 4 vCPUs (Intel Xeon).", "Our DFT code, HSE06 single point with band energies (16 atoms, 60 k-points, bands at 6 k-points): 2.5 min on 32 vCPUs (Intel Xeon).", "Our DFT code, r²SCAN single point with band energies (16 atoms, 60 k-points, bands at 4 k-points): 24 s on 4 vCPUs (Intel Xeon).", "Our DFT code, r²SCAN DFPT Γ-point phonons, permittivity and Born charges with their ground state (16 atoms, 60 k-points, further k-points of its own for the field's response): 80 s on 16 vCPUs (AMD EPYC).", "pydefect, finite-size charge corrections, 15 runs: 2 to 3 s each on 4 vCPUs (AMD EPYC), summing to 31 s.", "Its runs, timed or not, include those on the perfect crystal, and any on an element, but not those behind its hull of competing phases."]}}